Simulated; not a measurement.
{"formula": "CaAu2BiSb", "space_group": "P2_1/m", "property": "Mössbauer parameters", "of": {"nucleus": "121Sb"}, "method": {"name": "r²SCAN+rVV10", "program": "dft", "known_error": "In our tests its isomer shifts missed 16 measured ones by 0.5 mm/s on average, and its quadrupole couplings missed 83 measured ones of various elements, three of them Sb's, by 10% in the median."}, "notes": ["The parameters are for atoms at rest. Velocities are for the γ ray of 37.13 keV. The coupling is eQVzz, for the ground level's tabulated quadrupole moment Q of −543 mb (Stone, IAEA, INDC(NDS)-0833, 2021).", "The isomer shift is against InSb, from the density at the nucleus by a straight line that is fitted to the measured shifts of 16 sites. In our tests that line put InSb itself at +0.47 mm/s, and not at zero. How well it ranks similar crystals hasn't been tested.", "Spin–orbit coupling is left out, which can move the gradients at and beside Au, Bi and Sb. In our tests it moved some heavy elements' by next to nothing, and Bi's in Bi₂Se₃ by over half."], "caution": "The crystal's structure or ground state is in some doubt; see the notes after the results.", "structure": {"cell": {"a": 4.807, "b": 4.627, "c": 11.576, "beta": 89.08}, "sites": [["Ca", "2e", 0.2522, 0.25, 0.2806], ["Au", "2e", 0.0497, 0.25, 0.8333], ["Au", "2e", 0.8373, 0.25, 0.475], ["Bi", "2e", 0.7111, 0.25, 1.0271], ["Sb", "2e", 0.3188, 0.25, 0.632]], "relaxed_in": "r²SCAN+rVV10", "starting_structure": "a calculated one from the Open Quantum Materials Database"}, "values": {"sites": {"Sb": {"isomer_shift_mm_per_s": 0.6, "quadrupole_coupling_mm_per_s": 2.58, "Vzz_1e21_V_per_m2": -5.88, "asymmetry": 0.74, "Vzz_axis": "at 51° to its shortest bond (to Au)"}}}, "ground_state": {"method": "r²SCAN+rVV10", "program": "dft", "energy_above_hull_meV_per_atom": 73, "magnetic_order": "none"}, "notes_on_the_results": {"notes": ["By Löwdin's projections, Sb's valence shell holds 1.69 s and 3.90 p electrons, of which the p orbital along the axis of Vzz holds 1.35 electrons, and the two across it 1.27 each on average. These counts move charge from anions to cations, so they compare only between sites with like neighbours, and to about 0.03 electron. In our tests an imbalance of under 0.2 electron followed the gradient poorly. In a few test crystals an s electron was worth about −19 mm/s of shift, and a p electron +1.", "The remaining notes are on the crystal's structure and ground state.", "The crystal's relaxation moved far from the starting structure."]}, "run_times": {"this_property": ["r²SCAN+rVV10 single point with electric field gradients, 2 runs (10 atoms): 32 s (720 k-points) and 80 s (1,440 k-points) on 16 vCPUs (Intel Xeon).", "r²SCAN+rVV10 single point (10 atoms, 336 k-points): 24 s on 16 vCPUs (Intel Xeon).", "Together these used 36 vCPU-minutes."]}}